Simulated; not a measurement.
{"conductor": "MoSi2 (C11b)", "boundary": "(112)[1-10] symmetric tilt boundary", "disorientation_deg": 60, "guest": "Cu in place of Mo", "series": ["The resistance that guests add to the (112)[1-10] symmetric tilt boundary of MoSi2 (C11b)", "The resistance that Cu adds to conductors' grain boundaries"], "method": "Landauer transmission at zero bias between two semi-infinite perfect crystals, from plane-wave PAW DFT in our DFT code, in r²SCAN, PBEsol and LAK (the meta-GGA of Lebeda, Aschebrock and Kümmel), all on one structure. The junction's potential comes from a slab of 107 atoms, with about 25 Å or more of each crystal, k-points that span 38 Å or more, a Gaussian smearing of 0.1 eV and no search for lower electronic states. The program then solved that slab again with Fermi–Dirac occupations at 300 K, on k-points that it chose for an error of 1% in the resistance (784 inequivalent ones in r²SCAN, where the table of runs counts the first run's). Each crystal's potential comes from a bulk run of its own. The plane waves fade out smoothly around 450 eV in r²SCAN, 360 eV in PBEsol and 570 eV in LAK. The conductance per area, G, is averaged over the electrons' energies at 300 K, with the atoms at rest, and is summed over 1,690 inequivalent k-points in r²SCAN, which the program refined. With G₁ and G₂ the perfect crystals' ballistic conductances, the specific resistance is 1/G − (1/G₁ + 1/G₂)/2, a formula that takes the arriving electrons' directions to be randomised. 1 fΩ m² is 10⁻¹⁵ Ω m². Those sizes and methods are of the cell with 4.89 guests per nm². The clean boundary has the same cutoffs, in its own repeat.", "structure_found_by": "The clean boundary is flat, ordered and at 0 K. 1,605 trials on interatomic potentials, ranked by the learned potential PET-MAD, proposed its forms, at the crystal's own composition. r²SCAN relaxed the best in a periodic bicrystal, whose boundaries are about 14 Å apart, and this is the lowest that ended soundly, or the simplest that ties with it. It was then set between two perfect crystals at r²SCAN's lattice, which were held at the offset of that bicrystal's grains, and r²SCAN relaxed the 21 Å between them again, in a slab with about 7 Å or more of each. At 1.22 guests per nm², a learned potential proposed the guest's sites, r²SCAN relaxed 2 of them, and the lowest sound one was taken. Each denser cell starts from that site in a smaller repeat, with no new search, so it needn't be the lowest form at its coverage, and whether it would form wasn't calculated. Every cell was relaxed as a bicrystal with guests at one of its two boundaries, whose grains could part and slide, and then between perfect crystals as the clean one was. The guests are an ordered array, and not a random one. The dilute guest had no moment over 0.1 μB, so no cell has spin.", "tests": "On 15 ordered grain boundaries in 11 conductors, 25 Å of each crystal in the slab changed the resistance by at most 0.5%. Relaxing a region about 10 Å thicker around each of those boundaries changed its resistance by at most 2%. As a second code, SIESTA with TBtrans repeated 200 of our smaller ordered boundaries in PBEsol, on the same structures and by the same formula. Of those, 95 had a guest, and 183 were drawn at random. It gave no result on 2 more. Our DFT code's whole resistance differed from SIESTA's by a median 1.3%, and by at most 20%. In seven null tests, in which the guest was the host's own atom in a shaken supercell, the resistance came within 1.5% of the clean boundary's, and our margin for a real change is twice that. Without the refined run, what the guests add in the main method moved by a median 0.2% of the clean boundary's resistance, and by at most 3%, in 51 cells of 19 cases. A null test at copper's coherent twin was then 3.6% off, so without that run the margin is 7% at a boundary that reflects under a tenth. None of those 51 cells was of this crystal.", "lab_check": "We found no usable measurement of what a known amount of an impurity adds to a boundary's resistance. On elemental metals' clean boundaries this method missed its lab check, as in earlier studies, since real polycrystals resisted up to several times as much.", "the_dilute_site": {"about": "In r²SCAN, PBEsol and RPBE, on r²SCAN's structures, scaled to each method's lattice, at a fixed length and at 0 K. A negative energy favours the boundary over the guest's lowest such site in the bulk. That form was also relaxed in a larger cell, of 432 sites, and these energies count from there. In 20 tests, twice the area moved such an energy by about 0.04 eV on average (3 to 6% of the mean size), and by 0.2 eV at most. The lab check above isn't of these energies.", "sort": "in place of Mo", "distance_from_the_boundary's_plane_A": 2.38, "segregation_energy_eV": {"r²SCAN": -0.61, "PBEsol": -0.51, "RPBE": -0.46}}, "by_coverage": [{"guests_per_nm2": 1.22, "guests'_spacing_along_their_rows_and_between_those_A": [9.1, 9.1], "doubts": ["Some of these results are doubtful; see the notes after them."], "results": {"r²SCAN": {"specific_resistance_fOhm_m2": 12.5, "conductance_per_fOhm_m2": 0.04952, "perfect_crystal's_ballistic_conductance_per_fOhm_m2": 0.13, "percent_of_channels_reflected": 61.8, "program's_estimate_of_the_k_sum's_error_in_the_conductance_percent": 1.0}, "PBEsol": {"specific_resistance_fOhm_m2": 10.9, "conductance_per_fOhm_m2": 0.05606, "perfect_crystal's_ballistic_conductance_per_fOhm_m2": 0.144, "percent_of_channels_reflected": 61.2, "program's_estimate_of_the_k_sum's_error_in_the_conductance_percent": 1.0}, "LAK": {"specific_resistance_fOhm_m2": 14.8, "conductance_per_fOhm_m2": 0.04271, "perfect_crystal's_ballistic_conductance_per_fOhm_m2": 0.116, "percent_of_channels_reflected": 63.3, "program's_estimate_of_the_k_sum's_error_in_the_conductance_percent": 0.8}}, "clean_boundary's_specific_resistance_fOhm_m2": {"r²SCAN": 14.8, "PBEsol": 13.7, "LAK": 16.4}, "added_resistance_fOhm_m2": {"r²SCAN": -2.4, "PBEsol": -2.8, "LAK": -1.6}, "added_as_percent_of_the_clean": {"r²SCAN": -16, "PBEsol": -20, "LAK": -10}, "agreement": "All 3 methods with a value have it lower the resistance, by 10% to 20%.", "in_r²SCAN": {"guest's_neighbours_within_1.25_times_its_shortest_bonds_A": {"Si": [2.45, 2.46, 2.48, 2.48, 2.65, 2.65, 2.67, 2.67, 2.76], "Mo": [2.98, 2.98]}, "widening_over_the_clean_boundary_A": 0.0, "grains'_slide_from_the_start_A": 0.02, "largest_change_in_a_distance_under_3.5_A_from_the_start_A": 0.01, "guest's_Bader_charge_e": -0.09}, "notes_on_the_results": {"doubts": ["The methods differ by more than twofold on what the guest adds, so its size is unsettled.", "In r²SCAN and PBEsol and LAK this cell or the clean one lacks the second, refined self-consistent run, so their difference is less sure.", "That matters more in this crystal. ", "In the transmission's longer slab r²SCAN leaves a force of 0.11 eV/Å on a relaxed atom.", "In r²SCAN, PBEsol and LAK: a crystal has few channels. "]}}, {"guests_per_nm2": 2.44, "guests'_spacing_along_their_rows_and_between_those_A": [6.4, 6.4], "doubts": ["Some of these results are doubtful; see the notes after them."], "results": {"r²SCAN": {"specific_resistance_fOhm_m2": 20.7, "conductance_per_fOhm_m2": 0.03518, "perfect_crystal's_ballistic_conductance_per_fOhm_m2": 0.13, "percent_of_channels_reflected": 72.9, "program's_estimate_of_the_k_sum's_error_in_the_conductance_percent": 1.0}, "PBEsol": {"specific_resistance_fOhm_m2": 16.9, "conductance_per_fOhm_m2": 0.04192, "perfect_crystal's_ballistic_conductance_per_fOhm_m2": 0.144, "percent_of_channels_reflected": 71.0, "program's_estimate_of_the_k_sum's_error_in_the_conductance_percent": 1.0}, "LAK": {"specific_resistance_fOhm_m2": 24.8, "conductance_per_fOhm_m2": 0.02993, "perfect_crystal's_ballistic_conductance_per_fOhm_m2": 0.116, "percent_of_channels_reflected": 74.3, "program's_estimate_of_the_k_sum's_error_in_the_conductance_percent": 1.0}}, "clean_boundary's_specific_resistance_fOhm_m2": {"r²SCAN": 14.8, "PBEsol": 13.7, "LAK": 16.4}, "added_resistance_fOhm_m2": {"r²SCAN": 5.9, "PBEsol": 3.2, "LAK": 8.4}, "added_as_percent_of_the_clean": {"r²SCAN": 40, "PBEsol": 24, "LAK": 52}, "agreement": "All 3 methods with a value have it raise the resistance, by 24% to 52%.", "in_r²SCAN": {"guest's_neighbours_within_1.25_times_its_shortest_bonds_A": {"Si": [2.44, 2.46, 2.47, 2.48, 2.64, 2.65, 2.69, 2.7, 2.74], "Mo": [2.99, 2.99]}, "widening_over_the_clean_boundary_A": 0.0, "grains'_slide_from_the_start_A": 0.06, "largest_change_in_a_distance_under_3.5_A_from_the_start_A": 0.1, "guest's_Bader_charge_e": -0.1}, "notes_on_the_results": {"doubts": ["The methods differ by more than twofold on what the guest adds, so its size is unsettled.", "In r²SCAN and PBEsol and LAK this cell or the clean one lacks the second, refined self-consistent run, so their difference is less sure.", "That matters more in this crystal. ", "In the transmission's longer slab r²SCAN leaves a force of 0.11 eV/Å on a relaxed atom.", "In r²SCAN, PBEsol and LAK: a crystal has few channels. "]}}, {"guests_per_nm2": 4.89, "guests'_spacing_along_their_rows_and_between_those_A": [4.5, 4.5], "doubts": ["Some of these results are doubtful; see the notes after them."], "results": {"r²SCAN": {"specific_resistance_fOhm_m2": 30.6, "conductance_per_fOhm_m2": 0.0261, "perfect_crystal's_ballistic_conductance_per_fOhm_m2": 0.13, "percent_of_channels_reflected": 80.0, "program's_estimate_of_the_k_sum's_error_in_the_conductance_percent": 0.8}, "PBEsol": {"specific_resistance_fOhm_m2": 23.6, "conductance_per_fOhm_m2": 0.03277, "perfect_crystal's_ballistic_conductance_per_fOhm_m2": 0.144, "percent_of_channels_reflected": 77.3, "program's_estimate_of_the_k_sum's_error_in_the_conductance_percent": 0.8}, "LAK": {"specific_resistance_fOhm_m2": 40.5, "conductance_per_fOhm_m2": 0.02036, "perfect_crystal's_ballistic_conductance_per_fOhm_m2": 0.116, "percent_of_channels_reflected": 82.5, "program's_estimate_of_the_k_sum's_error_in_the_conductance_percent": 0.9}}, "clean_boundary's_specific_resistance_fOhm_m2": {"r²SCAN": 14.8, "PBEsol": 13.6, "LAK": 16.3}, "added_resistance_fOhm_m2": {"r²SCAN": 15.9, "PBEsol": 10.0, "LAK": 24.2}, "added_as_percent_of_the_clean": {"r²SCAN": 107, "PBEsol": 73, "LAK": 148}, "agreement": "All 3 methods with a value have it raise the resistance, by 73% to 148%.", "in_r²SCAN": {"guest's_neighbours_within_1.25_times_its_shortest_bonds_A": {"Si": [2.4, 2.41, 2.57, 2.58, 2.6, 2.63, 2.65, 2.66, 2.67], "Mo": [2.98, 2.99]}, "widening_over_the_clean_boundary_A": 0.01, "grains'_slide_from_the_start_A": 0.33, "largest_change_in_a_distance_under_3.5_A_from_the_start_A": 0.18, "guest's_Bader_charge_e": -0.13}, "notes_on_the_results": {"doubts": ["The methods differ by more than twofold on what the guest adds, so its size is unsettled.", "In the transmission's longer slab r²SCAN leaves a force of 0.13 eV/Å on a relaxed atom.", "In r²SCAN, PBEsol and LAK: a crystal has few channels. "]}}], "the_boundary": {"about": "In r²SCAN, for the clean boundary in the periodic bicrystal. A bond joins unlike atoms within 3.28 Å. An atom is disturbed if its neighbours lie, as a root mean square, over a tenth of the shortest bond from their places in either grain.", "lattice_constants_A": [3.202, 3.202, 7.818], "energy_J_m2": 1.623, "excess_volume_A3_per_A2": 0.39, "repeat's_area_A2": 20.5, "the_boundary's_plane_is": "a mirror", "disturbed_atoms_per_nm2": 34.2, "net_bonds_missing_per_nm2": 9.8, "shortest_distances_A": {"bicrystal": {"Mo–Mo": 3.16, "Mo–Si": 2.44, "Si–Si": 2.26}, "bulk": {"Mo–Mo": 3.2, "Mo–Si": 2.6, "Si–Si": 2.58}}}, "structure_at_4.89_guests_per_nm2": {"guest's_place_among_the_atoms_between_counted_from_0": 12, "repeat_in_the_plane_A": [[4.528, 0.0, 0.0], [0.0, 4.5174, 0.0]], "lower_crystal": {"fills_the_heights_below_A": 3.787, "vectors_A": [[0.0, 4.5174, 0.0], [-4.528, 0.0, 0.0], [2.264, 1.1347, 1.9591]], "atoms_A": [["Mo", 3.395, 3.942, 6.069], ["Si", 3.395, 1.673, 7.383], ["Si", 3.395, -0.555, 8.673]]}, "atoms_between_A": [["Mo", 1.131, 2.807, 4.124], ["Si", 3.395, 1.688, 4.742], ["Si", 1.131, 0.535, 5.415], ["Mo", 3.395, 3.944, 6.088], ["Si", 1.131, 2.825, 6.7], ["Si", 3.395, 1.673, 7.379], ["Mo", 1.131, 0.56, 8.047], ["Si", 3.395, 3.955, 8.698], ["Si", 1.131, 2.801, 9.286], ["Mo", 3.395, 1.708, 10.012], ["Si", 1.131, 0.569, 10.561], ["Si", 3.391, 4.072, 11.498], ["Cu", 1.134, 2.685, 11.693], ["Si", 3.415, 2.032, 12.826], ["Si", 1.133, 0.424, 12.929], ["Mo", 3.395, 4.373, 14.134], ["Si", 1.132, 0.839, 15.205], ["Si", 3.395, 2.121, 15.471], ["Mo", 1.132, 3.151, 16.3], ["Si", 3.396, 4.284, 16.864], ["Si", 1.132, 0.891, 17.647], ["Mo", 3.396, 2.025, 18.197], ["Si", 1.132, 3.142, 18.842], ["Si", 3.395, 4.291, 19.522], ["Mo", 1.131, 0.888, 20.185], ["Si", 3.395, 2.006, 20.808], ["Si", 1.131, 3.157, 21.487], ["Mo", 3.395, 4.273, 22.129], ["Si", 1.131, 0.869, 22.782], ["Si", 3.395, 2.023, 23.449], ["Mo", 1.131, 3.139, 24.09]], "upper_crystal": {"fills_the_heights_above_A": 24.413, "vectors_A": [[0.0, -4.5174, 0.0], [4.528, 0.0, 0.0], [-2.264, -1.1347, 1.9591]], "atoms_A": [["Mo", 3.395, -2.49, 18.213], ["Si", 3.395, -0.222, 19.527], ["Si", 3.395, 2.007, 20.818]]}}, "run_times": ["r²SCAN relaxation between two leads, in our DFT code (53 atoms): 12 s on one H200.", "r²SCAN relaxation of a bicrystal and its third vector, in our DFT code, 2 runs (84 to 168 atoms): 46 to 376 s each on 32 vCPUs (AMD EPYC, Intel Xeon).", "r²SCAN relaxation of a bicrystal and its third vector, in our DFT code, 2 runs (84 to 168 atoms): 9 to 12 s each on one H200.", "r²SCAN relaxation between two leads, in our DFT code, 3 runs (53 to 212 atoms): 156 to 805 s each on 32 vCPUs (Intel Xeon).", "r²SCAN transmission in our DFT code, 3 runs (107 to 428 atoms): 250 to 784 s each on one H100.", "PBEsol transmission in our DFT code, 4 runs (107 to 428 atoms): 98 to 476 s each on one H100.", "LAK transmission in our DFT code, 3 runs (107 to 428 atoms): 322 to 2,427 s each on one H100.", "r²SCAN transmission in our DFT code (107 atoms): 742 s on 32 vCPUs (Intel Xeon).", "PBEsol transmission in our DFT code (107 atoms): 233 s on 32 vCPUs (AMD EPYC).", "LAK transmission in our DFT code (107 atoms): 1,507 s on 32 vCPUs (Intel Xeon).", "r²SCAN relaxation of a bicrystal and its third vector, in our DFT code, 2 runs (42 atoms): 14 to 82 s each on 16 vCPUs (AMD EPYC, Intel Xeon).", "r²SCAN transmission in our DFT code (107 atoms): 157 s on one H200.", "LAK transmission in our DFT code (107 atoms): 167 s on one H200."]}